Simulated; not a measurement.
{"formula": "Zn(OH)2", "space_group": "P2_12_12_1", "property": "electric field gradients and quadrupole couplings", "method": {"name": "r²SCAN", "program": "dft", "known_error": "In our tests on 74 crystals, 83 quadrupole couplings of various elements lay typically 10% from the measured ones, and within 25% four times in five, though small ones can be far off."}, "notes": ["The gradients are for atoms at rest. Vzz is the tensor's principal value of largest size. A coupling is the size of eQVzz/h, for the isotope's tabulated quadrupole moment Q (Stone, IAEA, INDC(NDS)-0833, 2021). A site's number counts its element's sites in the structure's order.", "Our tests had no ²H. Where water or a CH₃, NH₃ or NH₄ group turns, a measured coupling is an average, and can be far smaller.", "The remaining notes are on the crystal's structure and ground state.", "The gap in r²SCAN is typically 20 to 30% too narrow, by our tests."], "values": {"sites": {"Zn": {"Vzz_1e21_V_per_m2": -1.58, "asymmetry": 0.35, "Vzz_axis": "towards a neighbouring O", "isotope": "67Zn", "quadrupole_coupling_size_MHz": 4.65, "highest_NQR_line_MHz": 1.36}, "O1": {"Vzz_1e21_V_per_m2": 8.78, "asymmetry": 0.75, "isotope": "17O", "quadrupole_coupling_size_MHz": 5.43, "highest_NQR_line_MHz": 1.5}, "O2": {"Vzz_1e21_V_per_m2": 8.27, "asymmetry": 0.77, "isotope": "17O", "quadrupole_coupling_size_MHz": 5.12, "highest_NQR_line_MHz": 1.41}, "H1": {"Vzz_1e21_V_per_m2": 3.21, "asymmetry": 0.04, "isotope": "2H", "quadrupole_coupling_size_MHz": 0.222, "highest_NQR_line_MHz": 0.169}, "H2": {"Vzz_1e21_V_per_m2": 3.36, "asymmetry": 0.04, "isotope": "2H", "quadrupole_coupling_size_MHz": 0.232, "highest_NQR_line_MHz": 0.177}}}, "structure": {"cell": {"a": 4.921, "b": 5.236, "c": 8.063}, "sites": [["Zn", "4a", 0.0617, 0.1561, 0.1268], ["O", "4a", 0.1349, 0.6107, 0.5821], ["O", "4a", 0.1872, 0.836, 0.2201], ["H", "4a", 0.143, 0.1376, 0.7827], ["H", "4a", 0.1953, 0.4366, 0.6086]], "relaxed_in": "r²SCAN", "starting_structure": "a calculated one from the Materials Project"}, "ground_state": {"method": "r²SCAN", "program": "dft", "energy_above_hull_meV_per_atom": 1, "magnetic_order": "none"}, "run_times": {"this_property": ["r²SCAN single point with electric field gradients (20 atoms, 192 k-points): 25 s on 4 vCPUs (AMD EPYC)."]}}